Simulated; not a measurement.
{"title": "Dissociative adsorption, on Ru(0001), with a quarter layer of O in hcp hollows (2×2): MoO₂Cl₂ dissociates at its bond to Cl", "sort": "dissociative adsorption", "process": "Steps of this sort occur in chemical vapour and atomic layer deposition. These molecules and this surface are one of many combinations that were calculated for comparison, and need not be a working process.", "equation": "MoO₂Cl₂ → MoO₂Cl* + Cl*", "notation": "A star marks what is bound to the surface.", "surface": "Ru(0001), with a quarter layer of O in hcp hollows (2×2)", "molecules": ["MoO₂Cl₂, dichlorodioxomolybdenum"], "series": [{"series": "on several surfaces: MoO₂Cl₂ dissociates at its bond to Cl", "what_changes": "the surface", "here": "Ru(0001), with a quarter layer of O in hcp hollows (2×2)"}], "method": {"slab": "The slab was cut from the bulk crystal, with 4 atomic layers. The lowest 2 are held at the bulk's places. The cell has r²SCAN+rVV10's own lattice constants. For this record DFT relaxed all but the 32 held atoms of the slab's 68 (Ru₆₄O₄), in a periodic cell of 10.79 by 10.79 Å at 120° (1.01 nm²) that is 22.5 Å high.", "dft": "Plane-wave PAW DFT in our DFT code, with a cutoff of 540 eV (around which the plane waves fade out), a 3×3 mesh of k-points shifted from Γ by 0.5 and 0.5 of a step, Gaussian smearing of 0.2 eV and a dipole correction. Each gas is one molecule in a box, at the same cutoff. Structures were converged on r²SCAN+rVV10's own forces, to 0.03 eV/Å unless a doubt says otherwise, by our optimiser, in which a learned potential only chooses the next point. Each energy is then a single point with a search for lower electronic states, magnetic ones included. The values in rev-vdW-DF2 and RPBE are such single points on r²SCAN+rVV10's structures, and not those methods' own minima or saddles. RPBE has no dispersion term, so can put a state that dispersion binds, as it does a large adsorbed molecule, far too high.", "search": "Paths were searched with the potential PET-MAD (PET-MAD-S 1.6, learned from r²SCAN without spin), with D3(BJ) added. From 18 choices of reacting atoms it relaxed 210 poses with the bonds half made, tried to climb from 35 of them to saddles, and drove the bonds from 20 other starts, and found 27 paths, repeats included. The choices were of these sorts: with the molecule's Mo brought to an O atom bonded to three Ru, and its Cl to a Ru atom bonded to nine Ru; with the molecule's Mo brought to an O atom bonded to three Ru, and its Cl to a Ru atom bonded to one O and nine Ru; over one Ru atom; with the molecule's Mo brought to a Ru atom bonded to one O and nine Ru, and its Cl to a Ru atom bonded to nine Ru; with the molecule's Mo brought to a Ru atom bonded to nine Ru, and its Cl to a Ru atom bonded to one O and nine Ru; with the molecule's Mo brought to a Ru atom bonded to one O and nine Ru, and its Cl to a Ru atom bonded to one O and nine Ru; with only the ligand brought to a Ru atom bonded to nine Ru. A second learned potential made 187 further searches for saddles and relaxed 200 poses of the adsorbed gas. The path that is given began as the second potential's proposal. 5 of the lowest paths were then tried in DFT. Each saddle has a negative curvature in DFT, and was followed down on both sides. A lower path, or another reaction altogether, may exist. Any barrier between the gas and the path's start wasn't searched for in DFT.", "zero_point_terms": "They are harmonic, from the vibrations of 9 atoms at and around the reacting bonds, with all the others held. Each is for r²SCAN+rVV10's own states, and needn't suit a method whose value is between others.", "warnings": "The optimiser's points go through the program's interface for dynamics, which can warn of a trajectory's energy whenever the search jumps to an unrelated structure. A real change of electronic state at a given structure shows against its single point, and is then listed as a doubt."}, "known_errors": ["This sort of step missed our check against measurements. Against 10 barriers from the gas to the dissociation of H₂, CH₄ and NH₃ on elemental metals, derived from experiments, r²SCAN+rVV10 was off by 0.34 eV on average (55% of their mean size), and too low in 9. Of 24 differences over 0.3 eV between those cases, r²SCAN+rVV10 had the right sign in 24, and was off by 0.26 eV (35%) on average. Most of the references are for a rigid face, where ours relaxes. That of H₂ on Ru is on the way in from the gas, where ours is a later saddle. No precursor was checked.", "In 97 random steps of this kind, searched with one potential, a second search with twice the tries found a path more than 0.1 eV lower, or one with no barrier, in 16, where barriers averaged 0.9 eV. Three slower ones hadn't ended, and neither search can find a mechanism that wasn't among its routes.", "On our structures, mostly of non-metals, VASP's single points repeated 133 of r²SCAN+rVV10's barriers to 0.008 eV on average (1% of their mean size), and 159 reaction energies to 0.012 eV (1%). A finer k-mesh moved such values by under 0.01 eV on average (under 1%), and by 0.17 eV at most.", "Energies are electronic ones, extrapolated to no smearing, with no zero-point, thermal or entropy terms and no spin–orbit coupling. They hold for this slab and coverage, and the slab's size wasn't varied for this case."], "doubts": ["Some of these results are doubtful; see the notes after them."], "reacting_bonds": {"site_and_mechanism": "with the molecule's Mo brought to an O atom bonded to three Ru, and its Cl to a Ru atom bonded to one O and nine Ru (as the search began, since a pair that it drew together doesn't meet on the path)", "bonds_to_break": ["Mo69–Cl72"], "pairs_that_the_search_drew_together": ["Mo69–O66", "Cl72–Ru52"]}, "outcome": "One saddle was found on the path.", "values": [{"quantity": "barrier", "definition": "The energy of the saddle less that of the path's start.", "eV": {"r²SCAN+rVV10": 0.37, "rev-vdW-DF2": 0.27, "RPBE": 0.25}, "agreement": "The slab's 2 methods with dispersion span 0.10 eV, or 27% of r²SCAN+rVV10's value.", "zero_point_term_to_add_eV": {"r²SCAN+rVV10": -0.01}}, {"quantity": "saddle's energy from the gas", "definition": "The energy of the saddle less that of the reactants apart. It's negative where the saddle lies below the gas's level.", "eV": {"r²SCAN+rVV10": -2.13, "rev-vdW-DF2": -1.7, "RPBE": 0.16}, "agreement": "The slab's 2 methods with dispersion agree on the sign, and span 0.43 eV, or 20% of r²SCAN+rVV10's value. RPBE, without dispersion, has the opposite sign to r²SCAN+rVV10.", "zero_point_term_to_add_eV": {"r²SCAN+rVV10": -0.02}}, {"quantity": "reverse barrier", "definition": "The energy of the saddle less that of the path's end.", "eV": {"r²SCAN+rVV10": 0.37, "rev-vdW-DF2": 0.3, "RPBE": 0.2}, "agreement": "The slab's 2 methods with dispersion span 0.07 eV, or 19% of r²SCAN+rVV10's value.", "zero_point_term_to_add_eV": {"r²SCAN+rVV10": -0.02}}, {"quantity": "adsorption energy", "definition": "The energy of the path's start less that of the reactants apart. It's negative where the gas binds, before it reacts. Only places near the reacting sites were searched.", "eV": {"r²SCAN+rVV10": -2.5, "rev-vdW-DF2": -1.98, "RPBE": -0.09}, "agreement": "The slab's 2 methods with dispersion agree on the sign, and span 0.52 eV, or 21% of r²SCAN+rVV10's value. RPBE, without dispersion, has the same sign as r²SCAN+rVV10.", "zero_point_term_to_add_eV": {"r²SCAN+rVV10": -0.01}}, {"quantity": "reaction energy", "definition": "The energy of the path's end less that of the reactants apart. It's negative where the step releases energy. The product is the minimum in which this path ends, and may not be the lowest.", "eV": {"r²SCAN+rVV10": -2.5, "rev-vdW-DF2": -2.0, "RPBE": -0.05}, "agreement": "The slab's 2 methods with dispersion agree on the sign, and span 0.50 eV, or 20% of r²SCAN+rVV10's value. RPBE, without dispersion, has the same sign as r²SCAN+rVV10.", "zero_point_term_to_add_eV": {"r²SCAN+rVV10": 0.0}}, {"quantity": "reaction energy to the lowest product found", "definition": "The same equation's energy, to the lowest product of a separate search over sites and conformers, which a learned potential proposed and DFT relaxed. No path to that product was calculated. This case's series take this value. Its route or site, before it relaxed: with the molecule's Mo brought to a Ru atom bonded to one O and nine Ru, and its Cl to a Ru atom bonded to one O and nine Ru. In it Mo69 is bonded to O71, O70, O66, Cl72, Ru63 and Ru52; Cl73 is bonded to Ru54, Ru49 and Ru53.", "eV": {"r²SCAN+rVV10": -2.71, "rev-vdW-DF2": -2.25, "RPBE": -0.41}, "agreement": "The slab's 2 methods with dispersion agree on the sign, and span 0.46 eV, or 17% of r²SCAN+rVV10's value. RPBE, without dispersion, has the same sign as r²SCAN+rVV10."}], "rate_constants": {"about": "log₁₀ of rates in s⁻¹ over one saddle at one site, by harmonic transition-state theory. Each takes its method's energies, and r²SCAN+rVV10's quantum vibrations of the atoms that the zero-point terms cover, with those under 50 cm⁻¹ raised to that. The spread is that of the methods with dispersion. It isn't the whole error, since tunnelling, other paths, anharmonic motion and the other atoms' entropy are left out. None is given where a barrier is too low for the theory, or from a molecule that the method binds by under 3kT. They haven't been checked against measurements, and aren't rates of growth or etching.", "tables": [{"of": "From the path's start over the saddle. The molecule can desorb instead, so this doesn't rank gases by how readily they react.", "rates": [{"celsius": 100, "log10_per_second": {"r²SCAN+rVV10": 7.8, "rev-vdW-DF2": 9.1, "RPBE": 9.5}, "spread_in_decades": 1.3}, {"celsius": 200, "log10_per_second": {"r²SCAN+rVV10": 8.9, "rev-vdW-DF2": 9.9, "RPBE": null}, "spread_in_decades": 1.0}, {"celsius": 300, "log10_per_second": {"r²SCAN+rVV10": 9.6, "rev-vdW-DF2": 10.5, "RPBE": null}, "spread_in_decades": 0.9}, {"celsius": 400, "log10_per_second": {"r²SCAN+rVV10": 10.1, "rev-vdW-DF2": 10.8, "RPBE": null}, "spread_in_decades": 0.7}]}, {"of": "Backwards from the path's end over the saddle.", "rates": [{"celsius": 100, "log10_per_second": {"r²SCAN+rVV10": 7.8, "rev-vdW-DF2": 8.8, "RPBE": 10.1}, "spread_in_decades": 1.0}, {"celsius": 200, "log10_per_second": {"r²SCAN+rVV10": 8.9, "rev-vdW-DF2": 9.7, "RPBE": 10.7}, "spread_in_decades": 0.8}, {"celsius": 300, "log10_per_second": {"r²SCAN+rVV10": 9.6, "rev-vdW-DF2": 10.2, "RPBE": 11.1}, "spread_in_decades": 0.6}, {"celsius": 400, "log10_per_second": {"r²SCAN+rVV10": 10.0, "rev-vdW-DF2": 10.6, "RPBE": 11.3}, "spread_in_decades": 0.6}]}]}, "notes": ["In the potential, 14 of the 27 paths that were found reached the product with no saddle.", "DFT's first path had no barrier, and ended on the surface, before anything left, at -2.33 eV from the reactants apart in r²SCAN+rVV10. It then tried the proposed paths whose products the potential put lower. This record gives the second path. The first's last energy is -2.33 eV."], "states": {"about": "All of these are r²SCAN+rVV10's, unless a key names another method. An atom's number is its place in the cell, and a bonded neighbour is any atom within about 1.3 times the sum of the covalent radii, which at a saddle can be a mere contact. Energies count from the surface before the step, with any arriving gas far away. An imaginary wavenumber is from DFT's curvature along a direction that the optimiser's model gave, so its size is a lower limit. Atoms' moments are Hirshfeld's. Where a molecule has no bound empty level, its LUMO is a state of its box. A d band's centre is taken from 10 eV below the Fermi level to 5 eV above. The dipole is the whole cell's, and is positive where its positive end is on top.", "in_order": [{"state": "the surface before the step", "is": "a minimum", "bonded_neighbours_Å": {"Ru52": "O66 2.00, 9 Ru at 2.54 to 2.86", "O66": "Ru51 2.00, Ru63 2.00, Ru52 2.00"}, "bader_charges_e": {"Ru52": 0.24, "O66": -0.93}, "work_function_eV": 5.29, "d_band_centres_from_the_fermi_level_eV": {"Ru52": -1.88}, "dipole_e_Å": -0.09}, {"state": "the arriving gas", "is": "a molecule of MoO₂Cl₂", "lengths_Å": {"Mo69–Cl72": 2.25}, "bonded_neighbours_Å": {"Mo69": "O70 1.68, O71 1.68, Cl73 2.25, Cl72 2.25", "Cl72": "Mo69 2.25"}, "bader_charges_e": {"Mo69": 2.46, "Cl72": -0.48}, "homo_lumo_gap_eV": {"r²SCAN+rVV10": 4.18}}, {"state": "the path's start", "is": "a minimum", "energy_eV": -2.5, "lengths_Å": {"Mo69–Cl72": 2.48, "Mo69–O66": 2.01, "Cl72–Ru52": 3.56}, "bonded_neighbours_Å": {"Ru52": "O66 2.11, 9 Ru at 2.50 to 2.71, Mo69 2.77", "O66": "Mo69 2.01, Ru52 2.11, Ru63 2.19, Ru51 2.19", "Mo69": "O71 1.67, O70 1.91, O66 2.01, Cl73 2.48, Cl72 2.48, Ru52 2.77", "Cl72": "Ru56 2.43, Mo69 2.48"}, "bader_charges_e": {"Ru52": 0.11, "O66": -1.05, "Mo69": 2.28, "Cl72": -0.52, "sum over the atoms from the gas": -0.5}, "moments_muB": {"cell": 0.67, "Ru52": 0.0, "O66": 0.01, "Mo69": 0.7, "Cl72": 0.03}, "work_function_eV": 5.71, "dipole_e_Å": -0.33, "other_bonds_since_the_reactants": "Ru49–O70, Ru52–Mo69, Ru53–O70, Ru56–Cl72 and Ru64–Cl73 formed"}, {"state": "the saddle", "is": "a saddle", "energy_eV": -2.13, "lengths_Å": {"Mo69–Cl72": 3.15, "Mo69–O66": 2.03, "Cl72–Ru52": 3.48}, "imaginary_wavenumber_per_cm": 79, "bonded_neighbours_Å": {"Ru52": "O66 2.10, 9 Ru at 2.54 to 2.79, Mo69 2.62", "O66": "Mo69 2.03, Ru63 2.08, Ru52 2.10, Ru51 2.25", "Mo69": "O71 1.68, O70 1.80, O66 2.03, Cl73 2.33, Ru52 2.62, Ru49 3.25", "Cl72": "Ru56 2.32"}, "bader_charges_e": {"Ru52": 0.07, "O66": -1.04, "Mo69": 2.28, "Cl72": -0.5, "sum over the atoms from the gas": -0.37}, "work_function_eV": 5.69, "dipole_e_Å": -0.33, "other_bonds_since_the_reactants": "Ru49–Mo69, Ru49–O70, Ru52–Mo69, Ru56–Cl72 and Ru64–Cl73 formed"}, {"state": "the path's end", "is": "a minimum", "energy_eV": -2.5, "lengths_Å": {"Mo69–Cl72": 4.36, "Mo69–O66": 2.15, "Cl72–Ru52": 4.4}, "bonded_neighbours_Å": {"Ru52": "O66 2.08, Mo69 2.48, 9 Ru at 2.54 to 2.83", "O66": "Ru63 2.05, Ru52 2.08, Ru51 2.14, Mo69 2.15", "Mo69": "O71 1.68, O70 1.79, O66 2.15, Cl73 2.36, Ru52 2.48, Ru49 3.14, Ru64 3.31", "Cl72": "Ru56 2.45, Ru57 2.50, Ru60 2.50"}, "bader_charges_e": {"Ru52": 0.03, "O66": -1.02, "Mo69": 2.17, "Cl72": -0.42, "sum over the atoms from the gas": -0.48}, "work_function_eV": 5.37, "dipole_e_Å": -0.14, "other_bonds_since_the_reactants": "Ru49–Mo69, Ru49–O70, Ru52–Mo69, Ru56–Cl72, Ru57–Cl72, Ru60–Cl72, Ru64–Mo69 and Ru64–Cl73 formed"}]}, "structures": {"about": "Positions in Å of the reacting groups and the atoms that hold them, with the vacuum along +z. The slab is periodic in its plane, so two bonded atoms may be printed a cell apart. The minima and saddles are r²SCAN+rVV10's.", "the path's start": "Ru49 -3.96 10.09 12.39; Ru51 -1.31 5.43 12.37; Ru52 -2.70 7.74 12.17; Ru53 -1.44 10.08 12.39; Ru56 -0.03 7.78 12.31; Ru57 1.43 10.09 12.37; Ru60 -8.09 7.88 12.37; Ru63 -4.09 5.42 12.37; Ru64 -5.38 7.78 12.31; O66 -2.70 6.36 13.77; Mo69 -2.70 8.01 14.92; O70 -2.70 9.75 14.12; O71 -2.70 7.91 16.59; Cl72 -0.23 7.86 14.73; Cl73 -5.16 7.85 14.73", "the saddle": "Ru49 -3.96 10.09 12.45; Ru51 -1.31 5.41 12.37; Ru52 -2.66 7.80 12.27; Ru53 -1.40 10.10 12.34; Ru56 -0.01 7.79 12.28; Ru57 1.44 10.09 12.36; Ru60 -8.09 7.88 12.36; Ru63 -4.11 5.42 12.35; Ru64 -5.40 7.77 12.33; O66 -2.85 6.32 13.73; Mo69 -3.21 8.00 14.82; O70 -3.25 9.75 14.40; O71 -2.52 7.73 16.32; Cl72 -0.07 7.90 14.60; Cl73 -5.51 7.61 14.82", "the path's end": "Ru49 -3.97 10.10 12.43; Ru51 -1.29 5.42 12.38; Ru52 -2.64 7.81 12.29; Ru53 -1.41 10.11 12.33; Ru56 0.01 7.79 12.29; Ru57 1.42 10.10 12.42; Ru60 -8.09 7.86 12.40; Ru63 -4.12 5.41 12.34; Ru64 -5.40 7.77 12.34; O66 -2.80 6.26 13.66; Mo69 -3.12 8.11 14.71; O70 -3.20 9.86 14.39; O71 -1.90 7.79 15.83; Cl72 1.21 8.48 14.31; Cl73 -5.41 7.56 14.86"}, "notes_on_the_results": {"doubts": ["A lower electronic state turned up at the path's start, and was relaxed there. The path itself was followed in a higher one.", "One of the potential's lowest adsorbed complexes reacted as DFT relaxed it, by this step or another, so there may be a way with no barrier, or a deeper well before the saddle."]}, "run_times": ["search for the step's paths with the learned potential PET-MAD and D3(BJ) (73 atoms): 2,074 s on 16 vCPUs (AMD EPYC).", "first guesses at the step's saddles with the learned potential PET-MAD and D3(BJ) (73 atoms): 174 s on 16 vCPUs (Intel Xeon).", "searches for saddles and their ends with a learned potential, and not DFT, 3 runs (73 atoms): 10 to 251 s each on one shared H100.", "turning groups about their bonds, with no energies: 2 s on 4 vCPUs (AMD EPYC).", "relaxations with a learned potential, and not DFT, 2 runs (73 atoms): 27 to 36 s each on one shared H100.", "checks of the proposed structures with the learned potential PET-MAD and D3(BJ), 2 runs (73 atoms): 15 to 59 s each on 8 vCPUs (AMD EPYC, Intel Xeon).", "r²SCAN+rVV10 relaxation in our DFT code, with the learned potential PET-MAD choosing the steps, 21 runs (68 to 73 atoms): 95 to 3,549 s each on 16 vCPUs (AMD EPYC, AMD EPYC 9755, Intel Xeon).", "r²SCAN+rVV10 single point in our DFT code, with a search for lower electronic states, 26 runs (68 to 73 atoms): 809 to 4,453 s each on 16 vCPUs (AMD EPYC, AMD EPYC 9755, Intel Xeon).", "r²SCAN+rVV10 relaxation of a molecule in our DFT code, with the learned potential PET-MAD choosing the steps (5 atoms): 17 s on 8 vCPUs (AMD EPYC).", "r²SCAN+rVV10 single point of a molecule in our DFT code, with a search for lower electronic states (5 atoms): 25 s on 8 vCPUs (AMD EPYC).", "r²SCAN+rVV10 search for saddles and their ends in our DFT code, with the learned potential PET-MAD choosing the steps, 2 runs (73 atoms): 1,034 to 2,671 s each on 16 vCPUs (AMD EPYC).", "r²SCAN+rVV10 relaxation in our DFT code, with the learned potential PET-MAD choosing the steps, 2 runs (73 atoms): 2,215 to 4,791 s each on 32 vCPUs (Intel Xeon).", "r²SCAN+rVV10 single point in our DFT code, with a search for lower electronic states, 2 runs (73 atoms): 1,051 to 2,367 s each on 32 vCPUs (AMD EPYC, Intel Xeon).", "search for the lowest product with the learned potential PET-MAD and D3(BJ) (73 atoms): 202 s on 16 vCPUs (Intel Xeon).", "rev-vdW-DF2 single point in our DFT code, with a search for lower electronic states, 4 runs (68 to 73 atoms): 278 to 444 s each on 16 vCPUs (AMD EPYC).", "RPBE single point in our DFT code, with a search for lower electronic states, 4 runs (68 to 73 atoms): 258 to 596 s each on 16 vCPUs (AMD EPYC).", "rev-vdW-DF2 single point of a molecule in our DFT code, with a search for lower electronic states (5 atoms): 18 s on 8 vCPUs (AMD EPYC).", "RPBE single point of a molecule in our DFT code, with a search for lower electronic states (5 atoms): 9 s on 8 vCPUs (AMD EPYC).", "rev-vdW-DF2 single points on 2 structures in our DFT code, with a search for lower electronic states (73 atoms): 1,238 s on 32 vCPUs (AMD EPYC 9755).", "RPBE single points on 2 structures in our DFT code, with a search for lower electronic states (73 atoms): 813 s on 32 vCPUs (AMD EPYC 9755).", "r²SCAN+rVV10 force constants by finite differences in our DFT code (73 atoms): 5,080 s on 32 vCPUs (AMD EPYC 9755).", "r²SCAN+rVV10 force constants by finite differences in our DFT code, 6 runs (68 to 73 atoms): 1,047 to 8,004 s each on 16 vCPUs (Intel Xeon).", "r²SCAN+rVV10 force constants by finite differences in our DFT code (5 atoms): 70 s on 8 vCPUs (AMD EPYC).", "rev-vdW-DF2 single points on 3 structures in our DFT code, with a search for lower electronic states (73 atoms): 2,252 s on 16 vCPUs (Intel Xeon Platinum 8488C).", "RPBE single points on 3 structures in our DFT code, with a search for lower electronic states (73 atoms): 2,249 s on 16 vCPUs (Intel Xeon)."]}